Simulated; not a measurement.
{"formula": "ZnGaCrO4", "space_group": "Imma", "property": "orbital make-up of the electronic states", "method": {"name": "r²SCAN+U (U = 1 eV on Cr), with Löwdin's projections of the states", "program": "our DFT code", "known_error": "In our tests on eleven compounds of Cr to Ni, VASP's U, which acts on other orbitals than our DFT code's, gave the d states 1 to 9 points more of the valence edge, in one made the lowest empty state another band's, and moved the d states' centre up by up to 0.4 eV and the anion's p down by up to 0.6 in the five where those were compared, while another choice of orbitals often changes a share by 10 to 60% of itself."}, "notes": ["Our DFT code projects the states on free atoms' orbitals, made orthogonal by Löwdin's method, and our own script averages over energy, so counts and shares are approximate.", "A shell's centre is the mean energy of the middle 80% of its filled states, over all its element's atoms, and its marks are the means around their 10% and 90% points. Its count includes its share of the bonds, so a formally empty shell has one too.", "What a shell has below the lowest energy that is counted, as in the 2s bands of N, O and F, is left out, so its count can be short.", "In our tests against measurement (in arXiv:1505.05245 and arXiv:2007.11150), r²SCAN put the d states of Zn and Cd 1.6 to 3.2 eV too high.", "Energies are from the valence-band top, and states are counted down to −12 eV, or −17 for Zn 3d and Ga 4s. A shell may have gaps between its marks, so its centre is a mean and needn't be a level. Weight in a distant band can pull a mark far out, and the centre too.", "The U lowers the filled states of the shell that it acts on and raises the empty ones, so these figures depend on its size.", "The shares of the highest filled and the lowest empty state are means over any states that are degenerate with them. Those within 0.3 eV can differ, since a flatter band nearby can outweigh that state.", "The remaining notes are on the crystal's structure and ground state.", "In our tests on oxides, the gap in r²SCAN with a U missed measured ones by 0.5 eV on average, and was about as often too wide as too narrow.", "r²SCAN+U can choose the wrong magnetic order, or give one to a crystal that really has none."], "caution": "Some of these results are doubtful; see the notes after them.", "structure": {"cell": {"a": 5.895, "b": 5.868, "c": 8.363}, "sites": [["Zn", "4e", 0, 0.25, 0.6248], ["Ga", "4c", 0.25, 0.25, 0.25], ["Cr", "4a", 0, 0, 0], ["O", "8h", 0, 0.023, 0.2383], ["O", "8i", 0.2288, 0.25, 0.0129]], "relaxed_in": "r²SCAN+U (U = 1 eV on Cr)", "starting_structure": "a calculated one from the Alexandria database"}, "values": {"filled_shells": {"Zn 3d": {"electrons_per_atom": 9.9, "centre_eV": -4.76, "lower_mark_eV": -5.8, "upper_mark_eV": -2.5}, "Ga 4s": {"electrons_per_atom": 0.5, "centre_eV": -6.15, "lower_mark_eV": -7.2, "upper_mark_eV": -2.5}, "Ga 4p": {"electrons_per_atom": 0.7, "centre_eV": -4.49, "lower_mark_eV": -6.1, "upper_mark_eV": -2.1}, "Cr 3d": {"electrons_per_atom": 4.1, "centre_eV": -1.86, "lower_mark_eV": -5.4, "upper_mark_eV": -0.1}, "O 2p": {"electrons_per_atom": 5.1, "centre_eV": -3.33, "lower_mark_eV": -6.1, "upper_mark_eV": -1.2}}, "shares_within_0.3_eV_of_the_valence_band_top_percent": {"Cr 3d": 61, "O 2p": 32, "Zn 3d": 2, "Ga 4p": 1, "Ga 4s": 1, "the rest": 3}, "shares_within_0.3_eV_of_the_conduction_band_bottom_percent": {"Ga 4s": 17, "O 2p": 7, "Cr 3d": 3, "Ga 4p": 1, "the rest": 72}, "shares_of_the_highest_filled_state_percent": {"Cr 3d": 57, "O 2p": 37, "Zn 3d": 2, "the rest": 3}, "shares_of_the_lowest_empty_state_percent": {"Ga 4s": 18, "O 2p": 4, "Cr 3d": 3, "the rest": 76}}, "ground_state": {"method": "r²SCAN+U", "program": "our DFT code", "energy_above_hull_meV_per_atom": 4, "magnetic_order": "antiferromagnetic"}, "notes_on_the_results": {"notes": ["The rest of the states lies in shells that aren't named, such as most elements' outer s, or in no orbital, as between the atoms. At the conduction-band bottom it is so large that the named shells are a poor description. Most metals' empty p shells aren't projected on, so their neighbours' counts and shares take in part of that weight."]}, "run_times": {"this_property": ["Our DFT code, r²SCAN+U single point with density of states (28 atoms, 5×5×5 k-mesh, 12×12×12 k-mesh for the density of states, spin-polarised): 4.6 min on 16 vCPUs (AMD EPYC)."]}}